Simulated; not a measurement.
{"formula": "La3CuGeSe7", "space_group": "P6_3", "property": "the band gap in LAK, TASK, mTASK or HLE17, semilocal stand-ins for a hybrid", "method": {"name": "a meta-GGA made for gaps, starting from the crystal as relaxed in r²SCAN+rVV10", "program": "VASP 6.6.1", "settings": {"functional": "mTASK"}, "run_in": "mTASK", "in_general": "Each meta-GGA is self-consistent on the ground state's structure and magnetic order, without spin–orbit coupling. Against measured gaps, our mean signed errors for s–p semiconductors and for insulators over 4.5 eV were: TASK +0.1 and −0.5 eV, mTASK +0.4 and +0.5, LAK −0.2 and −2.4, HLE17 −0.3 and −1.7, and r²SCAN −0.6 and −2.5. All were low for oxides with empty d shells, and TASK averaged −0.7 in oxides and fluorides. VASP gives the levels, and our own scripts find the band edges. Any check in GPAW calls Libxc through a wrapper of our own for LAK and HLE17, and makes some of its PAW files afresh."}, "values": {"band_gap_in_mTASK_in_eV": 2.03, "excess_of_the_least_direct_gap_over_the_band_gap_in_mTASK_in_eV": 0.02}, "structure": {"cell": {"a": 10.718, "c": 6.154}, "sites": [["La", "6c", 0.1306, 0.3562, 0], ["Cu", "2a", 0, 0, 0.0274], ["Ge", "2b", "1/3", "2/3", 0.4147], ["Se", "2b", "1/3", "2/3", 0.7924], ["Se", "6c", 0.0926, 0.2524, 0.5165], ["Se", "6c", 0.1006, 0.5797, 0.2644]], "relaxed_in": "r²SCAN+rVV10", "starting_structure": "a measured one from the Crystallography Open Database"}, "notes_on_the_results": {"notes": ["Band gap in mTASK, by VASP, on the structure that r²SCAN+rVV10 gave: 2.03 eV, indirect, from a point near k = (0, 0, 0.19) to a point near k = (0, 0, 0.36). At their nearest, the two edges' k-points lie 0.17 Å⁻¹ apart. The least direct gap is 2.05 eV, at a point near k = (0, 0, 0.33). Here k is in the reciprocal axes of the conventional cell.", "Band gap in r²SCAN+rVV10 itself, by our DFT code in the ground state: 1.53 eV, indirect, from a point near k = (0, 0, 0.14) to a point near k = (0, 0, 0.35)."]}, "run_times": {"this_calculation": ["VASP, mTASK ground state and band-edge search (24 atoms, 36 k-points): 53 min on 16 vCPUs (AMD EPYC)."]}}